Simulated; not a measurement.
{"formula": "Ho2SiO4S", "space_group": "Pbcm", "property": "refractive index and optical absorption", "method": {"name": "r²SCAN by independent particles, moved to HSE06's gap, without excitons, local fields, phonons or spin–orbit coupling", "program": "our DFT code"}, "notes": ["The 4f electrons of Ho are held in the core, so every transition from or to them is missing, and the real crystal can absorb light below these onsets.", "The onsets share the error of HSE06's gap. In our tests on six semiconductors with 4f electrons in the core, HSE06's gap was narrower than the measured one, mostly an edge of absorption, by 0.35 eV on average and by up to 0.6.", "The remaining notes are on the crystal's structure and ground state.", "Ho is calculated as trivalent, with its 4f electrons held in the core, so their moment and levels are left out. Its PAW file is pslibrary's, regenerated with an added f projector that was set by agreement with VASP.", "The gap in r²SCAN is usually too narrow, but the 4f levels that are left out, above all Pr's and Tb's, can really lie inside a wide gap, and make the real one narrower still."], "structure": {"cell": {"a": 6.016, "b": 6.866, "c": 10.594}, "sites": [["Ho", "4c", 0.1129, 0.25, 0], ["Ho", "4d", 0.3482, 0.528, 0.25], ["Si", "4c", 0.6182, 0.25, 0], ["O", "8e", 0.2182, 0.5669, 0.0294], ["O", "8e", 0.455, 0.2395, 0.6224], ["S", "4d", 0.0384, 0.8295, 0.25]], "relaxed_in": "r²SCAN", "starting_structure": "a measured one from the Crystallography Open Database"}, "values": {"refractive_index_at_long_wavelengths": 2.05, "electronic_permittivity": 4.21, "refractive_index_at_589_nm": 2.11, "refractive_index_at_589_nm_by_polarisation": {"along a": 2.1, "along b": 2.12, "along c": 2.1}, "birefringence_at_long_wavelengths": 0.006, "birefringence_at_589_nm": 0.015, "abbe_number": 26, "onset_of_direct_absorption_at_1_per_μm_eV": 3.79, "onset_above_band_gap_eV": 0.03, "onset_of_direct_absorption_at_10_per_μm_eV": 4.05, "direct_absorption_at_589_nm_per_μm": 0, "efficiency_of_an_ideal_solar_cell_0.5_μm_thick_by_direct_absorption_percent": 0.3}, "ground_state": {"method": "r²SCAN", "program": "our DFT code", "energy_above_hull_meV_per_atom": 0, "magnetic_order_without_4f_moments": "none"}, "notes_on_the_results": {"notes": ["Every transition is moved up by 0.64 eV, which makes the least direct gap 3.79 eV, as in HSE06. The band gap in HSE06 is 3.76 eV, and without phonons nothing is absorbed between the two.", "The transition across r²SCAN's least direct gap, at Γ, is allowed: its Kane energy 2|p|²/m is 3.14 eV, as a mean over polarisations (0.00 along a, 9.4 along b and 0.00 along c).", "Some polarisation reaches 1 per μm at 3.79 eV, and at 4.42 eV all of them do, a spread of 0.63 eV. By axis, it is first reached at 4.12 eV along a, 3.79 eV along b and 4.42 eV along c.", "Up to 11 eV, the mean ε₂, smoothed, has peaks of 1.2 at 4.2 eV, 5.7 at 6.7 eV and 4.7 at 9.9 eV."], "on_the_method": {"known_error": "We have no test with 4f electrons held in the core, and in our tests on 54 other crystals with direct gaps over 1.2 eV, it missed the refractive index measured below the gap by 3% on average."}}, "run_times": {"this_property": ["Our DFT code, HSE06 single point with band energies (32 atoms, 18 k-points, bands at 6 k-points): 5.0 min on 16 vCPUs (AMD EPYC).", "Our DFT code, r²SCAN single point with independent-particle optics, 2 runs (32 atoms, 36 k-points): 49 s (1 k-point for the optics, 90 empty bands) and 15 min (135 empty bands) on 4 vCPUs (AMD EPYC).", "Together these used 2.4 vCPU-hours."]}}